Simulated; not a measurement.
{"formula": "In3PO4", "space_group": "P6_3", "property": "infrared spectrum", "method": {"name": "r²SCAN, from the harmonic vibrations at Γ and the Born charges", "program": "dft", "known_error": "In our tests of r²SCAN on 200 measured infrared and Raman lines of 41 crystals, half of the frequencies were within 1.6% and nine in ten within 7%, soft ones worst, but no intensity was compared with a measurement."}, "notes": ["By symmetry, the optical modes are 8E2, seen in Raman spectra alone; 7A + 7E1, seen in both Raman and infrared spectra; and 8B, seen in neither.", "Only a few kinds of bond are examined in naming a mode's motion, so it may also stretch others.", "The lines are at their harmonic, transverse frequencies. Stability away from Γ wasn't calculated. Intensities are areas, averaged over directions and for a mole of the formula as it's written. A relative one has the largest as 100, and is null where symmetry forbids the line. Brackets give the direction of the field that is absorbed. Only the main shares of the kinetic energy are given.", "The remaining notes are on the crystal's structure and ground state.", "The gap of an oxide of Zn, Cd, In or tetravalent Sn in r²SCAN is often half the real one."], "structure": {"cell": {"a": 8.324, "c": 4.835}, "sites": [["In", "6c", 0.0871, 0.351, 0], ["P", "2b", "1/3", "2/3", 0.5107], ["O", "2b", "1/3", "2/3", 0.1896], ["O", "6c", 0.1319, 0.5513, 0.6177]], "relaxed_in": "r²SCAN", "starting_structure": "a calculated one, made by putting other elements into a structure from the Materials Project or the Crystallography Open Database and relaxing it with the learned potential PET-OMat"}, "values": {"infrared_active_lines": 14, "strongest_line_cm-1": 973, "its_intensity_km_per_mol": 2348, "total_intensity_km_per_mol": 7259, "highest_polar_longitudinal_frequency_cm-1": 1011, "lines": [{"frequency_cm-1": 39, "symmetry": "E2", "relative_intensity": null, "raman_active": true, "kinetic_energy": "In 93%"}, {"frequency_cm-1": 50, "symmetry": "B", "relative_intensity": null, "raman_active": false, "kinetic_energy": "In 91%"}, {"frequency_cm-1": 60, "symmetry": "E1 (⊥ c)", "relative_intensity": 2, "raman_active": true, "kinetic_energy": "In 97%"}, {"frequency_cm-1": 64, "symmetry": "E2", "relative_intensity": null, "raman_active": true, "kinetic_energy": "In 93%"}, {"frequency_cm-1": 65, "symmetry": "A (∥ c)", "relative_intensity": 0, "raman_active": true, "kinetic_energy": "In 92%"}, {"frequency_cm-1": 71, "symmetry": "B", "relative_intensity": null, "raman_active": false, "kinetic_energy": "In 93%"}, {"frequency_cm-1": 79, "symmetry": "E1 (⊥ c)", "relative_intensity": 0, "raman_active": true, "kinetic_energy": "In 98%"}, {"frequency_cm-1": 92, "symmetry": "E2", "relative_intensity": null, "raman_active": true, "kinetic_energy": "In 86%"}, {"frequency_cm-1": 96, "symmetry": "A (∥ c)", "relative_intensity": 6, "raman_active": true, "kinetic_energy": "O 45%, In 44%"}, {"frequency_cm-1": 108, "symmetry": "B", "relative_intensity": null, "raman_active": false, "kinetic_energy": "In 84%"}, {"frequency_cm-1": 126, "symmetry": "E2", "relative_intensity": null, "raman_active": true, "kinetic_energy": "O 64%, In 23%", "motion": "stretches In–O"}, {"frequency_cm-1": 140, "symmetry": "A (∥ c)", "relative_intensity": 2, "raman_active": true, "kinetic_energy": "In 81%, O 16%"}, {"frequency_cm-1": 140, "symmetry": "E1 (⊥ c)", "relative_intensity": 42, "raman_active": true, "kinetic_energy": "O 62%, In 20%, P 18%", "motion": "shifts PO₄ groups"}, {"frequency_cm-1": 146, "symmetry": "B", "relative_intensity": null, "raman_active": false, "kinetic_energy": "O 65%, In 22%"}, {"frequency_cm-1": 175, "symmetry": "E2", "relative_intensity": null, "raman_active": true, "kinetic_energy": "O 86%", "motion": "turns PO₄ groups"}, {"frequency_cm-1": 188, "symmetry": "E1 (⊥ c)", "relative_intensity": 14, "raman_active": true, "kinetic_energy": "O 89%", "motion": "turns PO₄ groups"}, {"frequency_cm-1": 194, "symmetry": "B", "relative_intensity": null, "raman_active": false, "kinetic_energy": "O 80%", "motion": "turns PO₄ groups"}, {"frequency_cm-1": 196, "symmetry": "A (∥ c)", "relative_intensity": 13, "raman_active": true, "kinetic_energy": "O 89%", "motion": "turns PO₄ groups"}, {"frequency_cm-1": 400, "symmetry": "E2", "relative_intensity": null, "raman_active": true, "kinetic_energy": "O 99%", "motion": "bends PO₄ groups"}, {"frequency_cm-1": 405, "symmetry": "E1 (⊥ c)", "relative_intensity": 4, "raman_active": true, "kinetic_energy": "O 99%", "motion": "bends PO₄ groups"}, {"frequency_cm-1": 535, "symmetry": "B", "relative_intensity": null, "raman_active": false, "kinetic_energy": "O 73%, P 27%", "motion": "bends PO₄ groups"}, {"frequency_cm-1": 535, "symmetry": "A (∥ c)", "relative_intensity": 19, "raman_active": true, "kinetic_energy": "O 72%, P 28%", "motion": "bends PO₄ groups"}, {"frequency_cm-1": 540, "symmetry": "E2", "relative_intensity": null, "raman_active": true, "kinetic_energy": "O 76%, P 24%", "motion": "bends PO₄ groups"}, {"frequency_cm-1": 543, "symmetry": "E1 (⊥ c)", "relative_intensity": 44, "raman_active": true, "kinetic_energy": "O 76%, P 24%", "motion": "bends PO₄ groups"}, {"frequency_cm-1": 911, "symmetry": "B", "relative_intensity": null, "raman_active": false, "kinetic_energy": "O 99%", "motion": "stretches P–O symmetrically"}, {"frequency_cm-1": 913, "symmetry": "A (∥ c)", "relative_intensity": 1, "raman_active": true, "kinetic_energy": "O 98%", "motion": "stretches P–O symmetrically"}, {"frequency_cm-1": 963, "symmetry": "A (∥ c)", "relative_intensity": 62, "raman_active": true, "kinetic_energy": "O 59%, P 41%", "motion": "stretches P–O antisymmetrically"}, {"frequency_cm-1": 965, "symmetry": "B", "relative_intensity": null, "raman_active": false, "kinetic_energy": "O 58%, P 42%", "motion": "stretches P–O antisymmetrically"}, {"frequency_cm-1": 973, "symmetry": "E1 (⊥ c)", "relative_intensity": 100, "raman_active": true, "kinetic_energy": "O 56%, P 44%", "motion": "stretches P–O antisymmetrically"}, {"frequency_cm-1": 998, "symmetry": "E2", "relative_intensity": null, "raman_active": true, "kinetic_energy": "O 56%, P 44%", "motion": "stretches P–O antisymmetrically"}]}, "ground_state": {"method": "r²SCAN", "program": "dft", "energy_above_hull_meV_per_atom": 51, "magnetic_order": "none"}, "notes_on_the_results": {"notes": ["The Born charges, as means over directions and each element's atoms, are 2.14 for In, 4.03 for P and −2.61 for O. A line's dipole needn't follow from the mean Born charges, since their principal values run from 1.53 to 3.00 for In and from −3.27 to −1.52 for O."]}, "run_times": {"this_property": ["r²SCAN DFPT Γ-point phonons, permittivity and Born charges with their ground state (16 atoms, 96 k-points, further k-points of its own for the field's response): 85 s on 16 vCPUs (AMD EPYC)."]}}